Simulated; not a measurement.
{"material": "Hf0.5Zr0.5O2 with Ge on 6.25% of the cation sites, as a (111) film at +1% biaxial strain", "series": ["Hf0.5Zr0.5O2 with 2 X on cation sites, in a cell of 32 formula units, as a (111) film at +1% strain: the element X changes", "Hf0.5Zr0.5O2 with 2 Ge on cation sites, in a cell of 32 formula units, as a (111) film: the strain changes", "Fluorite oxides with 2 Ge on cation sites, in a cell of 32 formula units, as a (111) film at +1% strain: the host changes"], "method": "Plane-wave PAW DFT in our DFT code, with static nuclei, in a neutral periodic cell of 32 formula units, Hf15Zr15Ge2O64. Structures were searched with the learned potential PET-MAD, which also proposed the steps, and relaxed on r²SCAN+rVV10's forces at the k-point (¼, ¼, ¼). Values in r²SCAN, PBEsol and LDA are each relaxed again in that functional, on its own lattice, and HSE06's are single points on the r²SCAN+rVV10 structures. Energies, gaps and charges are taken on four k-points that include Γ, after a search for lower electronic states, which also tries spin in the main method, and in the others if the gap is narrow. A gap is between the last filled and the first empty level there, a defect's included. The smooth cutoff is centred at 570 eV, or 510 eV in HSE06. The film is a bulk cell with no surfaces, whose plane is held at this strain from the same composition's stress-free polar phase (positive is tensile). It can stretch and shear out of that plane. The polar phase's long axis is a, its polar and spacer layers alternate along b, and its polar axis is c. Space groups are those of the pure oxides. The starting state was tested for a plateau by relaxing its atoms further, towards 0.001 eV/Å, and then its cell if they moved, and any fall of over 0.5 meV per formula unit was kept. The reversed states and any minimum on a route weren't tested so. The cations are in one fixed quasi-random arrangement. Coordinations are Hoppe's effective ones, with their weighted bond lengths. The dopants' and vacancies' sites aren't searched again in the reversed state, so it can differ in energy. Uniform reversal is a climbing elastic band on which the rows of anions along c are held in step, as is the ions' net shift along a and b. The atoms are otherwise free. A barrier is its top over the starting state. That top wasn't tested for a second unstable direction, so a lower way may lie beside it. The polarisation is half the charge that a reversal moves along c, by Berry phases. Those phases, and the images' and the reversed state's energies, are at (¼, ¼, ¼). The steepest slope is the field along c at which the band's own path would run downhill throughout. Nothing is relaxed in a field, so it only estimates the intrinsic coercive field. Real films switch by nuclei and moving walls, at lower fields. The free path holds no atoms, and its barrier depends on the cell's size. It was searched with PET-MAD, on which its way between the saddles rests. The other methods have only the saddle that is highest in the main one.", "known_errors": ["The checks against measurements give mean differences, for r²SCAN+rVV10 unless another method is named. Our marks were set beforehand. A value's is in brackets, and changes between compositions or stresses have to be within 50% of their size, with 80% going the right way.", "The polarisation by the tetragonal route, against spontaneous ones inferred from Y-doped HfO2 films: 12% off on 3 values (mark 20%). This met our marks.", "That polarisation, against √3 times the remanent one of (111) HfO2 films with Ce, Y or Zr: 2.1 times as large on 5 values (mark 20%); the changes are 46% off; 2 of 2 go the right way. This missed our marks. A remanent value counts only the part of a film that is polar and switches.", "The steepest slope of a uniform reversal's energy against its polarisation, on the route where it's least, against the coercive fields along c of (111) HfO2 films with Ce, Y or Zr: 7.7 times as large on 5 values (mark 50%). This missed our marks. Films switch by nuclei and moving walls.", "Barriers have no measured values. Other dopants weren't checked, nor the effects of vacancies or strain.", "VASP's r²SCAN+rVV10 differs by 4% on 22 barriers (of 74 meV per formula unit on average).", "In undoped crystals, on 24 barriers (of 106 meV per formula unit on average), the differences from the RPA are 5% for r²SCAN+rVV10, 7% for r²SCAN, 5% for PBEsol, 9% for LDA and 12% for HSE06.", "The free path is searched twice, the second time harder, and the lower sound one is kept. ", "Our DFT code warns that the Berry phases' mesh is coarse, but 2×2×4 k-points changed 15 polarisations by 0.3% at most.", "Another quasi-random arrangement of the dopants changed 48 uniform barriers by 11% on average, and 37 meV per formula unit at most."], "doubts": ["Some of these results are doubtful; see the notes after them."], "starting_state": {"r²SCAN+rVV10": {"a_b_c_A": [5.309, 5.029, 5.059], "angles_deg": [90.9, 90.7, 90.7], "volume_per_cation_site_A3": 33.76, "by_element": {"Ge": {"coordination": 5.6, "bond_A": 1.923, "bader_charge_e": 2.52}, "Hf": {"coordination": 6.4, "bond_A": 2.12, "bader_charge_e": 2.73}, "Zr": {"coordination": 6.5, "bond_A": 2.141, "bader_charge_e": 2.69}, "O": {"coordination": 3.2, "bond_A": 2.112, "bader_charge_e": -1.35}}, "mean_anion_shifts_from_fluorite_A": {"tetragonal_along_a": 0.391, "polar_along_c": 0.228, "antipolar_along_c": 0.267}, "mean_stress_in_the_plane_GPa": 2.5}, "gap_eV": {"r²SCAN+rVV10": 4.42, "HSE06": 5.57}}, "uniform_reversal": {"by the tetragonal structure": {"motion": "The threefold oxygens go back through their fluorite sites, and the same layers end polar.", "barrier_meV_per_formula_unit": {"r²SCAN+rVV10": 32.1, "r²SCAN": 29.7, "PBEsol": 33.4, "HSE06": 28.0}, "polarisation_uC_per_cm2": {"r²SCAN+rVV10": 41.8, "r²SCAN": 38.8, "PBEsol": 43.2, "LDA": 46.6}, "steepest_slope_as_a_field_there_and_back_MV_per_cm": {"r²SCAN+rVV10": [8.5, 8.4], "r²SCAN": [8.8, 8.0], "PBEsol": [8.4, 9.0], "LDA": [8.7, 8.3]}, "reversed_state's_energy_meV_per_formula_unit": {"r²SCAN+rVV10": 13.7, "r²SCAN": 13.0, "PBEsol": 12.8, "LDA": 13.8}, "r²SCAN+rVV10": {"tetragonal_minimum": "a distorted one, in which only 50% of the Hf and Zr that could have eight bonds keep them", "polarisation_normal_to_the_film_uC_per_cm2": 24.1, "anions'_mean_travel_against_the_cations_A": 0.458, "effective_charge_of_an_anion_over_that_travel_e": -1.92, "images": {"charge_switched_uC_per_cm2": [0.0, 5.6, 11.4, 18.3, 25.7, 33.3, 41.1, 48.6, 57.4, 66.7, 72.4, 78.4, 83.6], "energy_meV_per_formula_unit": [0.0, 5.0, 13.6, 17.5, 13.8, 6.4, 1.9, 8.7, 24.2, 32.4, 29.4, 20.2, 13.7], "largest_force_left_eV_per_A": 0.05}}, "top": {"r²SCAN+rVV10": {"a_b_c_A": [5.28, 5.062, 5.064], "angles_deg": [90.5, 91.0, 90.6], "volume_per_cation_site_A3": 33.83, "by_element": {"Ge": {"coordination": 4.0, "bond_A": 1.812, "bader_charge_e": 2.49}, "Hf": {"coordination": 6.0, "bond_A": 2.109, "bader_charge_e": 2.73}, "Zr": {"coordination": 6.2, "bond_A": 2.129, "bader_charge_e": 2.7}, "O": {"coordination": 2.9, "bond_A": 2.086, "bader_charge_e": -1.35}}, "mean_anion_shifts_from_fluorite_A": {"tetragonal_along_a": 0.36, "polar_along_c": -0.134, "antipolar_along_c": -0.13}, "mean_stress_in_the_plane_GPa": 1.3}, "gap_eV": {"r²SCAN+rVV10": 4.58, "HSE06": 5.72}}}, "with the layers changing roles": {"motion": "The spacer layers turn polar as the polar ones turn into spacers. Halfway is the Pbcn structure, or the tetragonal one where the antipolar shift vanishes.", "barrier_meV_per_formula_unit": {"r²SCAN+rVV10": 45.0, "r²SCAN": 24.0, "PBEsol": 46.2, "HSE06": 14.6}, "HSE06_along_the_band": {"about": "The r²SCAN+rVV10 top is image 7, where the start is 0. HSE06 was run on each inner image whose r²SCAN+rVV10 energy over the start is positive and exceeds 80% of HSE06's at that top, and its highest counts as its top. Its own path wasn't relaxed.", "energy_by_image_meV_per_formula_unit": {"2": 8.1, "3": 13.6, "4": 13.7, "5": 10.2, "6": 10.0, "7": 11.4, "8": 14.5, "9": 14.6, "10": 8.6}}, "another_way": "In r²SCAN+rVV10 this band keeps an antipolar shift halfway, as the Pbcn structure does. A second band to the same state, begun by the tetragonal structure, has a barrier of 28.4 meV per formula unit. So this route's other values aren't for the lowest way to that state. It's also under the other routes' barriers to reversal.", "polarisation_uC_per_cm2": {"r²SCAN+rVV10": 41.4, "r²SCAN": 38.2, "PBEsol": 42.8, "LDA": 46.2}, "steepest_slope_as_a_field_there_and_back_MV_per_cm": {"r²SCAN+rVV10": [9.4, 9.8], "r²SCAN": [6.1, 6.6], "PBEsol": [9.5, 10.1]}, "reversed_state's_energy_meV_per_formula_unit": {"r²SCAN+rVV10": 0.4, "r²SCAN": 0.3, "PBEsol": 0.1, "LDA": 0.3}, "no_field": "In LDA the band takes another way, or is too irregular for one.", "antipolar_shift_near_halfway_A": {"r²SCAN+rVV10": 0.3, "r²SCAN": 0.33, "PBEsol": 0.3, "LDA": 0.03}, "r²SCAN+rVV10": {"polarisation_normal_to_the_film_uC_per_cm2": 23.9, "anions'_mean_travel_against_the_cations_A": 0.454, "effective_charge_of_an_anion_over_that_travel_e": -1.92, "images": {"charge_switched_uC_per_cm2": [0.0, 6.9, 14.7, 22.3, 29.6, 39.5, 41.5, 46.3, 53.1, 60.0, 67.8, 75.6, 82.7], "energy_meV_per_formula_unit": [0.0, 6.5, 21.1, 34.6, 42.2, 44.9, 45.1, 45.2, 43.6, 36.6, 22.5, 7.2, 0.4], "largest_force_left_eV_per_A": 0.03}}, "top": {"r²SCAN+rVV10": {"a_b_c_A": [5.495, 4.977, 5.139], "angles_deg": [90.6, 87.8, 89.1], "volume_per_cation_site_A3": 35.1, "by_element": {"Ge": {"coordination": 5.6, "bond_A": 1.91, "bader_charge_e": 2.55}, "Hf": {"coordination": 5.8, "bond_A": 2.083, "bader_charge_e": 2.73}, "Zr": {"coordination": 5.8, "bond_A": 2.1, "bader_charge_e": 2.7}, "O": {"coordination": 2.8, "bond_A": 2.075, "bader_charge_e": -1.35}}, "mean_anion_shifts_from_fluorite_A": {"tetragonal_along_a": 0.483, "polar_along_c": -0.028, "antipolar_along_c": 0.3}, "mean_stress_in_the_plane_GPa": 0.2}, "gap_eV": {"r²SCAN+rVV10": 4.66, "HSE06": 5.8}}}, "across the cation planes": {"motion": "The threefold oxygens go on through a plane of cations, by the Pbcm structure. That moves charge the opposite way to the other two routes.", "barrier_meV_per_formula_unit": {"r²SCAN+rVV10": 179.7, "r²SCAN": 195.7, "PBEsol": 176.8, "LDA": 170.7, "HSE06": 213.1}, "polarisation_uC_per_cm2": {"r²SCAN+rVV10": 79.2, "r²SCAN": 81.6, "PBEsol": 78.0, "LDA": 76.7}, "steepest_slope_as_a_field_there_and_back_MV_per_cm": {"r²SCAN+rVV10": [17.2, 20.0], "r²SCAN": [18.6, 20.3], "PBEsol": [17.3, 19.3], "LDA": [17.3, 20.0]}, "reversed_state's_energy_meV_per_formula_unit": {"r²SCAN+rVV10": 4.4, "r²SCAN": 3.3, "PBEsol": 4.6, "LDA": 5.5}, "r²SCAN+rVV10": {"polarisation_normal_to_the_film_uC_per_cm2": 45.7, "anions'_mean_travel_against_the_cations_A": 0.817, "effective_charge_of_an_anion_over_that_travel_e": -2.04, "images": {"charge_switched_uC_per_cm2": [0.0, 9.7, 22.7, 38.0, 57.7, 79.7, 100.9, 121.5, 138.8, 148.7, 158.5], "energy_meV_per_formula_unit": [0.0, 14.2, 60.5, 109.0, 156.1, 179.5, 159.4, 113.7, 57.0, 18.7, 4.4], "largest_force_left_eV_per_A": 0.08}}, "top": {"r²SCAN+rVV10": {"a_b_c_A": [5.283, 4.986, 5.032], "angles_deg": [91.7, 91.3, 91.4], "volume_per_cation_site_A3": 33.11, "by_element": {"Ge": {"coordination": 4.8, "bond_A": 1.885, "bader_charge_e": 2.46}, "Hf": {"coordination": 6.1, "bond_A": 2.119, "bader_charge_e": 2.72}, "Zr": {"coordination": 6.2, "bond_A": 2.138, "bader_charge_e": 2.68}, "O": {"coordination": 3.0, "bond_A": 2.095, "bader_charge_e": -1.34}}, "mean_anion_shifts_from_fluorite_A": {"tetragonal_along_a": 0.35, "polar_along_c": 0.635, "antipolar_along_c": 0.635}, "mean_stress_in_the_plane_GPa": 5.4}, "gap_eV": {"r²SCAN+rVV10": 4.07, "HSE06": 5.18}}}}, "easiest_uniform_route": {"r²SCAN+rVV10": "with the layers changing roles", "r²SCAN": "with the layers changing roles", "note": "r²SCAN+rVV10 counts the second band with the layers changing roles. The other methods have only the first bands."}, "lowest_free_path_found": {"search": "PET-MAD relaxed 14 paths, towards 3 reversed states. The one that was kept, by its r²SCAN+rVV10 top, began as the route with the layers changing roles, taken as a moving front. It has 2 high summits in PET-MAD, of which r²SCAN+rVV10 refined 2. No path began from the second, lower band with the layers changing roles, which might have led to a lower one.", "barrier_meV_per_formula_unit": {"r²SCAN+rVV10": 14.8, "r²SCAN": 12.3, "PBEsol": 17.0, "LDA": 17.4, "HSE06": 12.3}, "r²SCAN+rVV10": {"barrier_eV_per_cell": 0.47, "barrier_over_the_lowest_uniform_one": 0.52, "rows_of_oxygen_at_the_top": {"under a fifth of the way": 2, "on their way": 7, "over four fifths of the way": 7}}, "top": {"r²SCAN+rVV10": {"a_b_c_A": [5.267, 5.047, 5.076], "angles_deg": [90.5, 91.0, 90.9], "volume_per_cation_site_A3": 33.72, "by_element": {"Ge": {"coordination": 4.6, "bond_A": 1.839, "bader_charge_e": 2.51}, "Hf": {"coordination": 6.1, "bond_A": 2.109, "bader_charge_e": 2.73}, "Zr": {"coordination": 6.3, "bond_A": 2.134, "bader_charge_e": 2.7}, "O": {"coordination": 3.0, "bond_A": 2.094, "bader_charge_e": -1.35}}, "mean_anion_shifts_from_fluorite_A": {"tetragonal_along_a": 0.355, "polar_along_c": -0.114, "antipolar_along_c": 0.131}, "mean_stress_in_the_plane_GPa": 0.9}, "gap_eV": {"r²SCAN+rVV10": 4.68, "HSE06": 5.84}}}, "changes": {"from": "Hf0.5Zr0.5O2 with Ge on 6.25% of the cation sites, as a (111) film at 0% biaxial strain", "the barrier to uniform reversal by the tetragonal structure, in meV per formula unit": {"r²SCAN+rVV10": 0.4, "r²SCAN": -0.2, "PBEsol": 1.1, "LDA": 0.2, "HSE06": 1.6, "methods_agree_on_the_sign": "too close to tell"}, "the barrier to uniform reversal with the layers changing roles, in meV per formula unit": {"r²SCAN+rVV10": -6.2, "r²SCAN": -7.2, "PBEsol": -4.5, "HSE06": -7.9, "methods_agree_on_the_sign": "yes among these, but there is no value in LDA", "note": "The other case's record lists a doubt on this."}, "the barrier to uniform reversal across the cation planes, in meV per formula unit": {"r²SCAN+rVV10": 14.7, "r²SCAN": 12.8, "PBEsol": 13.9, "LDA": 14.4, "HSE06": 12.9, "methods_agree_on_the_sign": "yes"}, "the barrier on the lowest free path found, in meV per formula unit": {"r²SCAN+rVV10": -1.6, "r²SCAN": -2.6, "PBEsol": -1.5, "LDA": -0.1, "HSE06": -0.9, "methods_agree_on_the_sign": "too close to tell", "note": "In the other case the free path's top may not be its true saddle."}, "the polarisation that reverses by the tetragonal structure, in μC/cm²": {"r²SCAN+rVV10": -3.0, "r²SCAN": -3.1, "PBEsol": -2.9, "LDA": -2.6, "methods_agree_on_the_sign": "yes"}, "the polarisation that reverses across the cation planes, in μC/cm²": {"r²SCAN+rVV10": 2.1, "r²SCAN": 2.3, "PBEsol": 1.9, "LDA": 1.6, "methods_agree_on_the_sign": "yes"}}, "r²SCAN+rVV10_structure_at_the_top_by_the_tetragonal_structure": {"cell_A": [[10.561, -0.012, -0.075], [-0.1, 10.123, -0.075], [-0.1, -0.012, 10.128]], "fractional_positions": {"Ge": "0.0020 0.9975 0.0237; 0.2530 0.5001 0.2670", "Hf": "0.9933 0.0092 0.5298; 0.0120 0.2442 0.7797; 0.9842 0.5098 0.5297; 0.9995 0.7576 0.2734; 0.2407 0.2497 0.5181; 0.2330 0.7381 0.5179; 0.5142 0.2469 0.2791; 0.5030 0.2498 0.7750; 0.4951 0.5068 0.0272; 0.4871 0.4981 0.5247; 0.5177 0.7450 0.2718; 0.7586 0.0118 0.7733; 0.7398 0.2451 0.0177; 0.7424 0.2418 0.5243; 0.7368 0.7472 0.0228", "Zr": "0.0071 0.2485 0.2661; 0.9912 0.5027 0.0276; 0.0112 0.7510 0.7826; 0.2616 0.9973 0.2694; 0.2596 0.9972 0.7690; 0.2461 0.2465 0.0315; 0.2528 0.4996 0.7724; 0.2489 0.7389 0.0250; 0.4925 0.0089 0.0208; 0.4860 0.0046 0.5223; 0.5081 0.7438 0.7690; 0.7606 0.9967 0.2688; 0.7605 0.4971 0.2760; 0.7591 0.5055 0.7759; 0.7378 0.7465 0.5308", "O": "0.1614 0.1355 0.1729; 0.0963 0.1357 0.4144; 0.1447 0.1241 0.6617; 0.0973 0.1075 0.9239; 0.0820 0.3505 0.1048; 0.1709 0.3747 0.3558; 0.0817 0.3602 0.6170; 0.1689 0.3459 0.8644; 0.1556 0.6123 0.1648; 0.0815 0.6384 0.4131; 0.1403 0.6194 0.6541; 0.1059 0.6146 0.9069; 0.0853 0.8730 0.1183; 0.1622 0.8638 0.3712; 0.0845 0.8641 0.6287; 0.1752 0.8492 0.8695; 0.4039 0.1455 0.1434; 0.3498 0.1247 0.4000; 0.3928 0.1393 0.6454; 0.3507 0.1326 0.8970; 0.3298 0.4130 0.1340; 0.4158 0.3697 0.3883; 0.3329 0.3939 0.6259; 0.4122 0.3880 0.8829; 0.4071 0.6539 0.1303; 0.3329 0.6113 0.3810; 0.3899 0.6404 0.6314; 0.3544 0.6341 0.8877; 0.3331 0.9038 0.1075; 0.4162 0.8809 0.3660; 0.3276 0.8959 0.6100; 0.4243 0.8961 0.8612; 0.6540 0.1138 0.1364; 0.6027 0.1070 0.3884; 0.6440 0.1111 0.6393; 0.6030 0.1179 0.8871; 0.5860 0.3641 0.1321; 0.6671 0.3557 0.3794; 0.5826 0.3581 0.6294; 0.6612 0.3668 0.8826; 0.6505 0.6160 0.1489; 0.5921 0.6107 0.3987; 0.6409 0.6146 0.6507; 0.6026 0.6190 0.8999; 0.5879 0.8625 0.1194; 0.6702 0.8512 0.3685; 0.5788 0.8543 0.6142; 0.6738 0.8592 0.8665; 0.9136 0.1022 0.1334; 0.8495 0.1424 0.3842; 0.8944 0.1408 0.6417; 0.8496 0.1549 0.8827; 0.8416 0.3693 0.1324; 0.9221 0.3972 0.3721; 0.8271 0.3980 0.6179; 0.9194 0.4012 0.8648; 0.9027 0.6156 0.1618; 0.8412 0.6329 0.4052; 0.8917 0.6391 0.6573; 0.8561 0.6408 0.9063; 0.8408 0.8593 0.1448; 0.9163 0.8983 0.3809; 0.8353 0.8958 0.6295; 0.9236 0.9082 0.8899"}}, "notes_on_the_results": {"doubts": ["In LDA the band with the layers changing roles settled on another way than in r²SCAN+rVV10, so its top (28.6 meV per formula unit) isn't counted as this route's barrier.", "The free path's top lies at 0.74 eV a cell in PET-MAD and 0.47 in r²SCAN+rVV10, where an atom has moved 0.60 Å from the path. So the search is a poor guide here, and it wasn't tested that this saddle still joins the two states."]}, "run_times": ["tighter r²SCAN+rVV10 relaxations of the phases in our DFT code, 7 runs (96 atoms): 43 to 187 s each on 8 vCPUs (AMD EPYC, Intel Xeon).", "one route's r²SCAN+rVV10 relaxations and elastic bands in our DFT code, with starts and steps from PET-MAD, 5 runs (96 atoms): 575 to 2,859 s each on 8 vCPUs (AMD EPYC, Intel Xeon).", "a search for paths with PET-MAD, and its r²SCAN+rVV10 saddles in our DFT code, 2 runs (96 atoms): 1,210 to 1,235 s each on 16 vCPUs (AMD EPYC, Intel Xeon).", "r²SCAN+rVV10 single points in our DFT code, with a search for lower electronic states and Bader charges (96 atoms): 1,449 s on 8 vCPUs (AMD EPYC).", "the phases, bands and saddle relaxed again in r²SCAN, in our DFT code, with steps from PET-MAD, 2 runs (96 atoms): 163 to 2,245 s each on 8 vCPUs (AMD EPYC, AMD EPYC 9755).", "tighter r²SCAN relaxations of the phases in our DFT code, 2 runs (96 atoms): 94 to 244 s each on 8 vCPUs (AMD EPYC, AMD EPYC 9755).", "r²SCAN single points in our DFT code, with a search for lower electronic states (96 atoms): 1,465 s on 8 vCPUs (Intel Xeon).", "the phases, bands and saddle relaxed again in PBEsol, in our DFT code, with steps from PET-MAD, 2 runs (96 atoms): 91 to 1,523 s each on 8 vCPUs (AMD EPYC, AMD EPYC 9755).", "tighter PBEsol relaxations of the phases in our DFT code, 2 runs (96 atoms): 42 to 254 s each on 8 vCPUs (AMD EPYC 9755, Intel Xeon).", "PBEsol single points in our DFT code, with a search for lower electronic states (96 atoms): 290 s on 8 vCPUs (AMD EPYC 9755).", "the phases, bands and saddle relaxed again in LDA, in our DFT code, with steps from PET-MAD, 2 runs (96 atoms): 104 to 3,629 s each on 8 vCPUs (AMD EPYC 9755, Intel Xeon).", "tighter LDA relaxations of the phases in our DFT code, 2 runs (96 atoms): 36 to 152 s each on 8 vCPUs (AMD EPYC 9755, Intel Xeon).", "LDA single points in our DFT code, with a search for lower electronic states (96 atoms): 207 s on 8 vCPUs (AMD EPYC 9755).", "HSE06 single points in our DFT code, with a search for lower electronic states (96 atoms): 2,654 s on 16 vCPUs (Intel Xeon).", "HSE06 single points in our DFT code, with a search for lower electronic states, 2 runs (96 atoms): 78 to 94 s each on one H100.", "r²SCAN+rVV10 single points in our DFT code, with a search for lower electronic states and Berry phases (96 atoms): 3,852 s on 8 vCPUs (Intel Xeon).", "r²SCAN single points in our DFT code, with a search for lower electronic states and Berry phases (96 atoms): 2,159 s on 8 vCPUs (Intel Xeon).", "PBEsol single points in our DFT code, with a search for lower electronic states and Berry phases (96 atoms): 505 s on 8 vCPUs (Intel Xeon).", "LDA single points in our DFT code, with a search for lower electronic states and Berry phases (96 atoms): 801 s on 8 vCPUs (Intel Xeon).", "r²SCAN+rVV10 single points in our DFT code, with a search for lower electronic states (96 atoms): 270 s on 8 vCPUs (Intel Xeon)."]}